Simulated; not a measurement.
{"material": "PbBi₂Te₄ on BiClTe", "family": "stacked monolayers of unlike semiconductors", "design": {"first": "BiClTe", "second": "PbBi2Te4"}, "what": "The band offsets of one monolayer on another. The barrier for an electron is the second sheet's conduction edge less the first's, and for a hole the first's valence edge less the second's. Where a sheet's two faces are of different elements, the one named last faces the other sheet. A polar sheet's free structure may be given either way up. No sheet's stability was tested. Structures are Cartesian, in Å.", "method": "The programs are VASP 6.6.1 (our patched build r9) and our DFT code, both without spin polarisation. Each free sheet is relaxed in r²SCAN+rVV10 in VASP, within its structure type, after a rough relaxation in PBEsol. Its band edges against the vacuum are from HSE06 in VASP, plus a shift by spin–orbit coupling. Its r²SCAN edges, which are given for comparison, are also VASP's, without the coupling. For BiClTe, the spin–orbit shift is the difference between HSE06's bands with and without the coupling, in our DFT code. That sheet's bands are then interpolated onto a finer k-mesh, with the help of r²SCAN's bands with the coupling, also from our DFT code. The rise in the vacuum level across BiClTe is from HSE06 in VASP, plus what the coupling adds to it in our DFT code's HSE06. For PbBi₂Te₄, the spin–orbit shift is the difference between HSE06's bands with and without the coupling, in our DFT code. That sheet's bands are then interpolated onto a finer k-mesh, with the help of r²SCAN's bands with the coupling, also from our DFT code. A slightly strained common cell gives the spacing, the binding and the dipole that joining makes, which is added to the offsets. The stack is relaxed in r²SCAN+rVV10 in VASP, with no dipole correction. Its binding and dipole are from single points in r²SCAN+rVV10 in our DFT code, with a dipole correction and without spin–orbit coupling. The common cell stands for a twisted or incommensurate stack, on which the spacing and binding depend. The sheets' mixing of states and screening of each other are left out, as are excitons, and an alloy is one ordered cell. The check against measurements used only VASP, with spin–orbit shifts from r²SCAN, so the steps in our DFT code are untested against measurement.", "check_against_measurements": {"summary": "No barrier for electrons was scored against a measurement in this family. Five between dichalcogenides of Mo, W or Pt were missed by 0.07 eV on average (Baranowski 2017, Li 2021, Catanzaro 2023, Zhao 2024, Zhang 2025). The one that was found for another sheet, from MoS₂ into BN, is converted from two measurements for holes that disagree (Xing 2020, Huberich 2026), and the calculation is 1.3 eV under their mean. The barrier for holes failed its check, mostly through doubtful measurements that it missed by up to 2.8 eV, as from WSe₂ into SnS₂ (Zribi 2019). It was 0.4 to 0.5 eV too small into BN from three dichalcogenides (Ulstrup 2019, Sushko 2020, Magorrian 2022), and 0.4 too large from MoSe₂ into PbI₂ (Xiao 2020). From WS₂ into GaS it is 0.97 eV, against 0.58 for stoichiometric GaS and 0.92 for a sulphur-poor film (Lu 2021). The least change below is a guess from those misses. No binding energy was checked.", "properties": {"barrier for electrons": {"bar": "unchecked", "least_change_taken_as_resolved": "0.6 eV"}}, "failed": {"barrier for holes": "an error in a change of 1.12 eV, against a bar of 0.35 and 1.07 for predicting no change, mostly through three doubtful measurements among nine"}}, "caution": "Some of these results are doubtful; see the notes after them.", "first": {"name": "BiClTe", "formula": "BiTeCl", "structure_type": "octahedra, like CdI₂", "edges_against_the_facing_vacuum_eV": {"r2SCAN": {"valence": -6.131, "conduction": -3.958}, "HSE06": {"valence": -6.347, "conduction": -3.876}, "HSE06_with_spin_orbit_shift": {"valence": -5.883, "conduction": -4.546}}, "edges_in_this_cell's_zone": ["Γ", "Γ"], "gap_eV": 1.337, "least_direct_gap_eV": 1.337, "vacuum_rise_from_far_to_facing_side_eV": -1.3, "before_relaxing": {"symbols": ["Cl", "Bi", "Te"], "cell": [[3.7752, 0.0, 0.0], [-1.8876, 3.269419, 0.0], [0.0, 0.0, 17.550974]], "positions": [[0.0, 2.179613, 7.0], [0.0, 0.0, 8.489593], [1.8876, 1.089806, 10.550974]]}, "relaxed": {"symbols": ["Cl", "Bi", "Te"], "cell": [[4.247868, 0.0, 0.0], [-2.123934, 3.678762, 0.0], [0.0, 0.0, 17.38931]], "positions": [[-0.0, 2.452508, 7.0], [-0.0, 0.0, 8.623537], [2.123934, 1.226254, 10.38931]]}}, "second": {"name": "PbBi2Te4", "formula": "PbBi2Te4", "structure_type": "seven planes, like GeBi₂Te₄", "edges_against_the_facing_vacuum_eV": {"r2SCAN": {"valence": -5.625, "conduction": -4.274}, "HSE06": {"valence": -5.757, "conduction": -4.276}, "HSE06_with_spin_orbit_shift": {"valence": -5.534, "conduction": -5.085}}, "edges_in_this_cell's_zone": ["0.12 Å⁻¹ from Γ", "Γ"], "gap_eV": 0.449, "least_direct_gap_eV": 0.602, "vacuum_rise_from_far_to_facing_side_eV": 0.0, "before_relaxing": {"symbols": ["Bi", "Te", "Te", "Pb", "Te", "Bi", "Te"], "cell": [[4.467684, -0.0, 0.0], [-2.233842, 3.869128, 0.0], [0.0, 0.0, 25.323528]], "positions": [[0.0, -0.0, 16.65275], [0.0, 2.579418, 14.619537], [2.233842, 1.289709, 18.323528], [2.233842, 1.289709, 12.661764], [0.0, 0.0, 10.703991], [0.0, 2.579418, 8.670778], [2.233842, 1.289709, 7.0]]}, "relaxed": {"symbols": ["Bi", "Te", "Te", "Pb", "Te", "Bi", "Te"], "cell": [[4.429005, 0.0, 0.0], [-2.214503, 3.835631, 0.0], [0.0, 0.0, 25.330709]], "positions": [[2.214503, 3.835631, 16.651741], [0.0, 2.557087, 14.618971], [2.214503, 1.278544, 18.330709], [2.214503, 1.278544, 12.665354], [4.429005, 0.0, 10.711737], [0.0, 2.557087, 8.678968], [2.214503, 1.278544, 7.0]]}}, "alignment": "type I, with both carriers lowest in PbBi₂Te₄", "barriers_from_first_into_second_eV": {"electron": -0.528, "hole": -0.36}, "stack": {"principal_strains": [[0.0215, 0.0215], [-0.0202, -0.0202]], "spacing_A": 3.631, "rigid_binding_meV_per_A2": 12.17, "rise_of_second_sheet_by_the_dipole_eV": 0.011, "before_relaxing": {"symbols": ["Cl", "Bi", "Te", "Cl", "Bi", "Te", "Cl", "Bi", "Te", "Cl", "Bi", "Te", "Cl", "Bi", "Te", "Cl", "Bi", "Te", "Cl", "Bi", "Te", "Bi", "Te", "Te", "Pb", "Te", "Bi", "Te", "Bi", "Te", "Te", "Pb", "Te", "Bi", "Te", "Bi", "Te", "Te", "Pb", "Te", "Bi", "Te", "Bi", "Te", "Te", "Pb", "Te", "Bi", "Te", "Bi", "Te", "Te", "Pb", "Te", "Bi", "Te", "Bi", "Te", "Te", "Pb", "Te", "Bi", "Te", "Bi", "Te", "Te", "Pb", "Te", "Bi", "Te"], "cell": [[11.480926, 0.0, 0.0], [5.740462, 9.942773, 0.0], [0.0, 0.0, 32.302019]], "positions": [[11.480925, 6.628515, 7.0], [13.941124, 7.10198, 8.623537], [12.300991, 8.995842, 10.38931], [8.200661, 3.787723, 7.0], [10.660859, 4.261188, 8.623537], [9.020727, 6.15505, 10.38931], [4.920397, 0.946931, 7.0], [7.380595, 1.420396, 8.623537], [5.740463, 3.314258, 10.38931], [7.380595, 8.048911, 7.0], [9.840793, 8.522377, 8.623537], [2.460198, 0.473465, 10.38931], [4.10033, 5.208119, 7.0], [6.560529, 5.681584, 8.623537], [4.920396, 7.575446, 10.38931], [12.300992, 2.367327, 7.0], [3.280264, 2.840792, 8.623537], [13.121058, 4.734654, 10.38931], [14.76119, 9.469307, 7.0], [0.0, 0.0, 8.623537], [9.840793, 1.893861, 10.38931], [12.610991, 4.431188, 15.650278], [14.251123, 6.32505, 17.683048], [11.790925, 6.798515, 13.97131], [11.790925, 6.798515, 19.636665], [9.330727, 7.27198, 21.590282], [14.251123, 6.32505, 23.623051], [11.790925, 6.798515, 25.302019], [8.51066, 3.010792, 15.650278], [10.150793, 4.904654, 17.683048], [7.690594, 5.378118, 13.97131], [7.690594, 5.378118, 19.636665], [5.230396, 5.851584, 21.590282], [10.150793, 4.904654, 23.623051], [7.690594, 5.378118, 25.302019], [0.309999, 0.17, 15.650278], [1.950132, 2.063862, 17.683048], [10.970859, 2.537326, 13.97131], [10.970859, 2.537326, 19.636665], [8.510661, 3.010792, 21.590282], [1.950132, 2.063862, 23.623051], [10.970859, 2.537326, 25.302019], [4.41033, 1.590396, 15.650278], [6.050462, 3.484258, 17.683048], [3.590264, 3.957722, 13.97131], [3.590264, 3.957722, 19.636665], [12.610992, 4.431188, 21.590282], [6.050462, 3.484258, 23.623051], [3.590264, 3.957722, 25.302019], [13.431057, 8.692376, 15.650278], [9.330727, 0.643466, 17.683048], [6.870528, 1.11693, 13.97131], [6.870528, 1.11693, 19.636665], [4.410331, 1.590396, 21.590282], [9.330727, 0.643466, 23.623051], [6.870528, 1.11693, 25.302019], [9.330726, 7.27198, 15.650278], [10.970859, 9.165842, 17.683048], [8.51066, 9.639307, 13.97131], [8.51066, 9.639307, 19.636665], [0.31, 0.17, 21.590282], [10.970859, 9.165842, 23.623051], [8.51066, 9.639307, 25.302019], [5.230396, 5.851584, 15.650278], [6.870528, 7.745446, 17.683048], [15.891256, 8.218911, 13.97131], [15.891256, 8.218911, 19.636665], [13.431058, 8.692377, 21.590282], [6.870528, 7.745446, 23.623051], [15.891256, 8.218911, 25.302019]]}, "relaxed": {"symbols": ["Cl", "Bi", "Te", "Cl", "Bi", "Te", "Cl", "Bi", "Te", "Cl", "Bi", "Te", "Cl", "Bi", "Te", "Cl", "Bi", "Te", "Cl", "Bi", "Te", "Bi", "Te", "Te", "Pb", "Te", "Bi", "Te", "Bi", "Te", "Te", "Pb", "Te", "Bi", "Te", "Bi", "Te", "Te", "Pb", "Te", "Bi", "Te", "Bi", "Te", "Te", "Pb", "Te", "Bi", "Te", "Bi", "Te", "Te", "Pb", "Te", "Bi", "Te", "Bi", "Te", "Te", "Pb", "Te", "Bi", "Te", "Bi", "Te", "Te", "Pb", "Te", "Bi", "Te"], "cell": [[11.480926, 0.0, 0.0], [5.740462, 9.942773, 0.0], [0.0, 0.0, 32.446305]], "positions": [[11.479851, 6.6261, 7.007475], [13.936595, 7.096944, 8.579794], [12.302373, 8.997189, 10.315058], [8.212381, 3.782546, 7.000445], [10.659011, 4.261243, 8.584123], [9.029839, 6.167788, 10.304048], [4.914761, 0.950544, 7.0], [7.372765, 1.418104, 8.576068], [5.744486, 3.314683, 10.315707], [7.389435, 8.049142, 7.002892], [9.848005, 8.526849, 8.571135], [2.44671, 0.491405, 10.271695], [4.099581, 5.218678, 7.002102], [6.569554, 5.672556, 8.567376], [4.938855, 7.564047, 10.271895], [12.297149, 2.374711, 7.002572], [3.282159, 2.851945, 8.57426], [13.116483, 4.730823, 10.318839], [14.750787, 9.45507, 7.000789], [11.476061, 0.001523, 8.543907], [9.824907, 1.877149, 10.292271], [12.617034, 4.439477, 15.643653], [14.250496, 6.333532, 17.71499], [11.789184, 6.795112, 13.905246], [11.789925, 6.798372, 19.690393], [9.329054, 7.271481, 21.668537], [14.252015, 6.324745, 23.72818], [11.790967, 6.797933, 25.44502], [8.51087, 3.009606, 15.644892], [10.155315, 4.893841, 17.714929], [7.671668, 5.372809, 13.926401], [7.693316, 5.377401, 19.69134], [5.23047, 5.851931, 21.667658], [10.150313, 4.90454, 23.728192], [7.691028, 5.378343, 25.444651], [0.311402, 0.175491, 15.676087], [1.957341, 2.069735, 17.706394], [10.995804, 2.548449, 13.934536], [10.972108, 2.536007, 19.691011], [8.510075, 3.009848, 21.666549], [1.948664, 2.063093, 23.728044], [10.971309, 2.537455, 25.445531], [4.418088, 1.593037, 15.648275], [6.054173, 3.484615, 17.697065], [3.589214, 3.955726, 13.913295], [3.590494, 3.959542, 19.690578], [12.612343, 4.430565, 21.666817], [6.050142, 3.484696, 23.729945], [3.589911, 3.958779, 25.445848], [13.418049, 8.696002, 15.651974], [9.325893, 0.643191, 17.702561], [6.876745, 1.121392, 13.911562], [6.868904, 1.11548, 19.692613], [4.410605, 1.590158, 21.666512], [9.331427, 0.642754, 23.728643], [6.870188, 1.117302, 25.446305], [9.336961, 7.256306, 15.655548], [10.961036, 9.16617, 17.708638], [8.517445, 9.612174, 13.958512], [8.509157, 9.640054, 19.689494], [0.310949, 0.169985, 21.673013], [10.970225, 9.166716, 23.729964], [8.509821, 9.639073, 25.445476], [5.22445, 5.847318, 15.655346], [6.871318, 7.741749, 17.701741], [15.876567, 8.240569, 13.959008], [15.891314, 8.219183, 19.689759], [13.430848, 8.69437, 21.667556], [6.870072, 7.74637, 23.725001], [15.891191, 8.218487, 25.444958]]}}, "notes_on_the_results": {"warnings": ["One barrier is too near zero for this method to settle the type of alignment."]}, "run_times": ["HSE06 bands of a free sheet in our DFT code, on 12×12 k-points, 2 runs (3 to 7 atoms): 20 to 84 s each on 16 vCPUs (Intel Xeon).", "HSE06 bands of a free sheet with spin–orbit coupling in our DFT code, on 12×12 k-points, 2 runs (3 to 7 atoms): 348 to 1,118 s each on 16 vCPUs (Intel Xeon).", "r²SCAN bands of a free sheet with spin–orbit coupling in our DFT code, on 24×24 k-points, 2 runs (3 to 7 atoms): 52 to 67 s each on 16 vCPUs (AMD EPYC, Intel Xeon).", "single point in r²SCAN+rVV10, in our DFT code, 2 runs (49 to 70 atoms): 22 to 26 s each on 16 vCPUs (AMD EPYC).", "single point in r²SCAN+rVV10, in our DFT code (21 atoms): 22 s on 8 vCPUs (AMD EPYC)."]}